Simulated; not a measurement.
{"step": "BF* → B* + F*", "face": "Ir(100)", "about": "Part of a network of reactions for the thermal atomic layer deposition of Ir on itself. The slab was cut from the crystal at rev-vdW-DF2's lattice (a = 3.859 Å), and is 7.7 Å thick, with its lowest 60% of atoms held. In rev-vdW-DF2 its surface energy is 22% above that of the lowest face that was tried, (111). In rev-vdW-DF2's tests of this slab with Cl, CO and an adatom, a finer k-mesh than the energies' moved an energy of adsorption by up to 0.009 eV (0.5%), a wider cell (where the site was the same) by 0.02 eV (0.9%), and more held layers by 0.06 eV (3.3%), where the percentages are of those energies' mean size. This face is as it was cut. A real clean Ir(100) takes on a denser, nearly hexagonal top layer, which many adsorbates undo, and which wasn't calculated.", "method": "Plane-wave PAW DFT in our DFT code. rev-vdW-DF2 made the structures and vibrations, from starts that learned potentials proposed, and r²SCAN+rVV10, optB88-vdW and RPBE are single points on those structures. optB88-vdW is close kin to rev-vdW-DF2, so their agreement shows little, and RPBE has no dispersion, so it binds large fragments too weakly. A star marks what is adsorbed. Each fragment is alone in its cell on a clean face, where a film that grows is crowded and rough. Energies are electronic, with no zero-point energy unless they say so. The slab is Ir80, with its lowest 48 atoms held, in a cell of 1.19 nm² by 22.5 Å, with a dipole correction. Its k-mesh is 2×2 shifted for structures and 3×3 shifted for energies, which are extrapolated from a Gaussian smearing of 0.2 eV. Each energy had a search for lower electronic states. rev-vdW-DF2's also tested for a magnet, and the other methods have spin only where it found one. Wavenumbers are with the slab held still, so by the reduced mass the stretch of a bond to one of its atoms is too low, by up to about half where that atom is much the lighter. Reactants and products are each at their lowest found, and apart, from runs that aren't among those timed here. Atoms count as bonded within 1.22 times the sum of their covalent radii plus 0.1 Å, and hollows of different stacking aren't told apart.", "search": "The learned potential PET-MAD began 18 scans and 40 guesses with the bonds half made, and refined the lowest, which it also tried at 24 other places. Another learned potential climbed from 32 copies of the lowest tops. DFT tried 1 of the lowest paths, and a lower one may exist. Moves between sites and conformers are taken to be faster than the step. One calculator jumped between all these structures, which is the likely cause of any warning on its trajectory's energy.", "known_errors": ["Against 15 barriers of small molecules on Ru, Rh, Ir and NiAl, derived from measurements (three are those of functionals that match molecular beams, one of them RPBE), the mean absolute error was 0.41 eV (46% of the mean size) in rev-vdW-DF2, 0.50 (55%) in r²SCAN+rVV10, 0.35 (39%) in optB88-vdW and 0.16 (18%) in RPBE. On average rev-vdW-DF2 put the 7 from the gas 0.56 eV (77%) too low, the 5 splittings on the surface 0.29 eV (31%) too low and the 3 recombinations 0.28 eV (22%) too high. In rev-vdW-DF2, 29 differences between them of over 0.2 eV (0.87 on average) were 58% off, and 86% had the right sign. So rev-vdW-DF2 missed our pass mark (0.2 eV and 25%, with differences under 50% off and 85% right in sign). RPBE met it. Trends between faces are barely tested. No measured case had a halogen, a precursor or a large ligand, or was on Mo or a silicide.", "A random 162 steps were searched again on PET-MAD alone, about three times as hard and from another seed. In rev-vdW-DF2 its top was over 0.1 eV lower (about 14% of a typical barrier) in 24, and that much higher in 11. Only 10 of the lower ones were converged saddles that lead to the products, and those were at most 0.5 eV lower.", "As a test of the program alone, VASP made r²SCAN+rVV10 single points on the same structures for 1099 steps of smaller fragments without spin. Its barriers differed from our DFT code's by a mean 0.004 eV (0.6% of their mean size), and by at most 0.03."], "outcome": "The top is a saddle that was converged on DFT's forces, with a negative curvature along its mode. DFT relaxations from its two sides gave the structures before and after it. Those could stop at 0.05 eV/Å, so either may be a shelf and no true minimum.", "top_above_the_reactants_eV": {"rev-vdW-DF2": 1.95, "r²SCAN+rVV10": 1.99, "optB88-vdW": 1.96, "RPBE": 1.99, "range": "0.04 eV, 2% of their mean size (0.04 eV without RPBE)"}, "reaction_energy_eV": {"rev-vdW-DF2": 1.22, "r²SCAN+rVV10": 1.08, "optB88-vdW": 1.23, "RPBE": 1.34, "range": "0.26 eV, 21% of their mean size (0.15 eV without RPBE)", "signs": "agree"}, "rates": {"about": "By transition-state theory, at kT/h over the highest in free energy of the top and the two sides, with no tunnelling, diffusion or count of equivalent paths. Where two fragments meet, a constant is per site, and is to be multiplied by both coverages. The adsorbate's atoms vibrate harmonically on a rigid slab, with imaginary modes and those under 50 cm⁻¹ raised to that, which understates the entropy of what is loosely bound.", "°C": [200, 300, 400], "forward": {"rev-vdW-DF2_zero_point_change_to_the_top_eV": -0.03, "rev-vdW-DF2_prefactor_over_the_top_at_300_°C_per_s": "4.1e+12", "log10_rate_constant_per_s": {"rev-vdW-DF2": [-7.8, -4.2, -1.7], "r²SCAN+rVV10": [-8.2, -4.6, -2.0], "optB88-vdW": [-7.9, -4.3, -1.8], "RPBE": [-8.2, -4.6, -2.0], "range": [0.4, 0.4, 0.3], "range_without_RPBE": [0.4, 0.4, 0.3]}}, "backward": {"rev-vdW-DF2_zero_point_change_to_the_top_eV": -0.02, "rev-vdW-DF2_prefactor_over_the_top_at_300_°C_per_s": "6.7e+12", "log10_rate_constant_per_s": {"rev-vdW-DF2": [5.2, 6.6, 7.5], "r²SCAN+rVV10": [3.3, 5.0, 6.1], "optB88-vdW": [5.2, 6.5, 7.5], "RPBE": [6.1, 7.3, 8.1], "range": [2.8, 2.3, 2.0], "range_without_RPBE": [1.9, 1.6, 1.4]}}}, "in_rev-vdW-DF2": {"apart": {"BF*": "B to 4 Ir", "B*": "B to 5 Ir", "F*": "F to 2 Ir"}, "along_the_path": {"before": {"eV_against_the_top_on_the_structures_mesh": -1.93, "parting_B1–F2_Å": 1.33, "bonded": "B to 4 Ir"}, "top": {"eV_against_the_top_on_the_structures_mesh": 0.0, "parting_B1–F2_Å": 2.1, "bonded": "B to 5 Ir; F to 1 Ir"}, "after": {"eV_against_the_top_on_the_structures_mesh": -0.29, "parting_B1–F2_Å": 2.97, "bonded": "B to 5 Ir; F to 1 Ir"}}, "at_the_top": {"bonds_to_the_slab_Å": {"B1–Ir(s)": [2.1, 2.1, 2.11, 2.12, 2.6], "F2–Ir(s)": [2.05]}, "bader_charge_e": -0.22, "bader_charges_e": {"B1": 0.36, "F2": -0.57}, "work_function_eV": {"clean": 5.81, "with_it": 6.12}, "d_band_centre_of_the_bonded_atoms_when_clean_eV": -2.19, "largest_move_of_a_slab_atom_Å": 0.22, "wavenumbers_cm-1": "220i 108 300 435 537 539", "structure_Å": "B1 0.00 0.00 0.76; F2 -1.11 1.10 2.17; Ir(s) 0.01 -0.01 -1.84; Ir(s) 1.41 -1.41 0.07; Ir(s) 1.42 1.37 0.05; Ir(s) -1.37 -1.42 0.05; Ir(s) -1.44 1.44 0.17"}}, "run_times": ["a search for a fragment's poses with the learned potential PET-MAD (82 atoms): 163 s on 16 vCPUs (Intel Xeon).", "a search for a step's saddles with the learned potential PET-MAD (82 atoms): 920 s on 16 vCPUs (AMD EPYC).", "rev-vdW-DF2 search for a saddle and its ends in our DFT code, with the learned potential PET-MAD choosing the steps (82 atoms): 1,100 s on 16 vCPUs (Intel Xeon).", "rev-vdW-DF2 relaxation of a slab in our DFT code (80 atoms): 58 s on 16 vCPUs (Intel Xeon).", "rev-vdW-DF2 single point on a slab in our DFT code, with a search for lower electronic states, 3 runs (80 to 82 atoms): 42 to 916 s each on 16 vCPUs (AMD EPYC, Intel Xeon).", "r²SCAN+rVV10 single point on a slab in our DFT code, with a search for lower electronic states, 2 runs (80 to 82 atoms): 184 to 336 s each on 16 vCPUs (AMD EPYC, Intel Xeon).", "optB88-vdW single point on a slab in our DFT code, with a search for lower electronic states, 2 runs (80 to 82 atoms): 99 to 157 s each on 16 vCPUs (Intel Xeon).", "RPBE single point on a slab in our DFT code, with a search for lower electronic states, 2 runs (80 to 82 atoms): 84 to 97 s each on 16 vCPUs (Intel Xeon).", "searches for saddles and their ends with a learned potential, and not DFT (82 atoms): 8 s on one shared H100.", "rev-vdW-DF2 force constants of an adsorbate by finite differences in our DFT code (82 atoms): 194 s on 16 vCPUs (AMD EPYC)."]}